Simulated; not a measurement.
{"formula": "Li3CuNb4O12", "space_group": "P1", "property": "effective masses", "method": {"name": "r²SCAN without spin–orbit coupling or phonons, as the bare bands' conductivity masses, averaged over each edge's carriers at 300 K", "program": "The DFT code and BoltzTraP2 26.3.1"}, "notes": ["A carrier's mass is the harmonic mean over directions.", "The distance to the next band is the least at one k-point, among the states within 0.1 eV of the edge.", "Values are capped at 50 mₑ. A heavier mass is only rough, and the interpolation's noise can make it far too light.", "The calculated cell is nearly 2 copies of a smaller one. That folds the bands, so the next band can be the same one, brought from another wavevector.", "The remaining notes are on the crystal's structure and ground state.", "r²SCAN binds monovalent Cu in oxides too weakly against divalent Cu and the metal, by about 0.1 eV for each Cu atom in our test against measurement. So it makes Cu₂O unstable against CuO and Cu, though the real one is stable.", "r²SCAN puts Cu's and Ag's filled d levels too high, so such a compound's gap is typically 0.8 to 1.5 eV too narrow, and can close."], "caution": "Some of these results are doubtful; see the notes after them.", "values": {"electron_mass_mₑ": 2.3, "electron_masses_by_direction_mₑ": {"at 9° from [011]": 1.5, "at 8° from a": 3.0, "at 12° from [01−1]": 3.5}, "electron_density_of_states_mass_mₑ": 5.4, "effective_density_of_conduction_states_at_300_K_per_cm3": 3.2e+20, "distance_to_the_next_conduction_band_eV": 0.01, "hole_mass_mₑ": 9.0, "hole_masses_by_direction_mₑ": {"at 2° from a": 3.4, "at 26° from [01−1]": 44, "at 8° from [011]": "over 50"}, "hole_density_of_states_mass_mₑ": 16, "effective_density_of_valence_states_at_300_K_per_cm3": 1.7e+21, "distance_to_the_next_valence_band_eV": 0.04}, "structure": {"cell": {"a": 5.161, "b": 5.526, "c": 7.56, "alpha": 84.64, "beta": 89.98, "gamma": 89.95}, "sites": [["Li", "1a", 0, 0, 0], ["Li", "1a", -0.0003, 0.9967, 0.4934], ["Li", "1a", 0.4927, 0.5028, 0.9983], ["Cu", "1a", 0.4971, 0.5907, 0.5393], ["Nb", "1a", 0.498, 0.0656, 0.7758], ["Nb", "1a", 0.5, 0.071, 0.2754], ["Nb", "1a", 0.9937, 0.5664, 0.7865], ["Nb", "1a", 0.9946, 0.5594, 0.2798], ["O", "1a", 0.1229, 0.6106, 0.0439], ["O", "1a", 0.1784, 0.9174, 0.7384], ["O", "1a", 0.1824, 0.2822, 0.3588], ["O", "1a", 0.2955, 0.7937, 0.3598], ["O", "1a", 0.3191, 0.415, 0.7451], ["O", "1a", 0.3724, 0.1077, 0.042], ["O", "1a", 0.6259, 0.0988, 0.5434], ["O", "1a", 0.6783, 0.41, 0.2298], ["O", "1a", 0.6928, 0.7889, 0.8652], ["O", "1a", 0.8051, 0.2874, 0.8628], ["O", "1a", 0.8127, 0.9104, 0.2363], ["O", "1a", 0.8803, 0.6114, 0.5441]], "relaxed_in": "r²SCAN", "starting_structure": "a calculated one from the Alexandria database"}, "ground_state": {"method": "r²SCAN", "program": "dft", "energy_above_hull_meV_per_atom": 26, "magnetic_order": "none"}, "notes_on_the_results": {"notes": ["Holes: 3.37 mₑ at 2° from a, 44.3 at 26° from [01−1] and 82 at 8° from [011], with a harmonic mean of 9.04. Their density-of-states mass, with all bands and valleys, is 16.4 mₑ. At the edge's own wavevector, the next band lies 0.21 eV lower. Among the states within 0.1 eV of the edge, that vertical distance falls to about 0.04 eV.", "The gap of these bands, 1.43 eV, is well under HSE06's with spin–orbit coupling, 2.54, so their edges may be other states than the real ones, or have other shapes."], "on_the_method": {"known_error": "We have no test on bands as narrow as its holes', whose masses depend strongly on the functional, and whose real carriers often hop as small polarons."}}, "run_times": {"this_property": ["r²SCAN single point with band energies, 5 runs (20 atoms, 48 k-points): from 23 s (bands at 132 k-points) to 50 s (bands at 304 k-points) on 16 vCPUs, summing to 3.0 min.", "r²SCAN single point with band energies (20 atoms, 48 k-points, bands at 1 k-point): 30 s on 4 vCPUs (Intel Xeon).", "BoltzTraP2, band interpolation and Boltzmann transport (20 atoms, 7 bands, 667 irreducible k-points): 11 s on 4 vCPUs (AMD EPYC).", "Together these used 51 vCPU-minutes."]}}